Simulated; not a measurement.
{"formula": "KYbSiS4", "space_group": "P2_1", "property": "effective masses", "method": {"name": "r²SCAN without spin–orbit coupling or phonons, as the bare bands' conductivity masses, averaged over each edge's carriers at 300 K", "program": "The DFT code and BoltzTraP2 26.3.1", "known_error": "We have no test on magnets or on bands as narrow as its electrons', whose masses depend strongly on the functional, and whose real carriers often hop as small polarons."}, "notes": ["A carrier's mass is the harmonic mean over directions.", "The distance to the next band is the least at one k-point, among the states within 0.1 eV of the edge.", "The masses are averaged over magnetic domains.", "Spin–orbit coupling on its heavy atoms can change the masses markedly.", "The moments are held in their order, which a real crystal may have lost at 300 K. Another order, even of nearly the same energy, can halve or double a heavy mass.", "Values are capped at 50 mₑ. A heavier mass is only rough, and the interpolation's noise can make it far too light.", "The remaining notes are on the crystal's structure and ground state.", "r²SCAN binds trivalent Yb too weakly, by about 0.6 eV for each Yb atom beyond its usual error, and divalent YbCl₂ by 0.4, in our tests against measurement. It also puts Yb's filled 4f levels too high, which narrows the gap of a compound of divalent Yb or closes it.", "Beside the open 4f shell of trivalent Ce, Eu or Yb, the gap in r²SCAN usually opens at the 4f levels, and was 4 to 8 times too narrow in our tests on five oxides.", "r²SCAN can choose the wrong magnetic order, or give one to a crystal that really has none."], "caution": "Some of these results are doubtful; see the notes after them.", "structure": {"cell": {"a": 6.398, "b": 6.619, "c": 8.54, "beta": 107.35}, "sites": [["K", "2a", 0.2347, 0, 0.4359], ["Yb", "2a", 0.2658, 0.97, 0.947], ["Si", "2a", 0.2797, 0.5182, 0.1737], ["S", "2a", 0.0735, 0.5758, 0.9329], ["S", "2a", 0.0827, 0.5195, 0.3313], ["S", "2a", 0.4779, 0.2479, 0.7804], ["S", "2a", 0.4717, 0.2515, 0.1973]], "relaxed_in": "r²SCAN", "starting_structure": "a measured one from the Crystallography Open Database"}, "values": {"electron_mass_mₑ": 24, "electron_masses_by_direction_mₑ": {"along a": 9.6, "along b": "over 50", "normal to the ab plane": "over 50"}, "electron_density_of_states_mass_mₑ": 12, "effective_density_of_conduction_states_at_300_K_per_cm3": 1e+21, "distance_to_the_next_conduction_band_of_its_spin_eV": 0.03, "hole_mass_mₑ": 1.3, "hole_masses_by_direction_mₑ": {"along b": 0.46, "at 2° from a": 7.8, "at 2° from the normal to the ab plane": "over 50"}, "hole_density_of_states_mass_mₑ": 3.6, "effective_density_of_valence_states_at_300_K_per_cm3": 1.7e+20, "distance_to_the_next_valence_band_of_its_spin_eV": 0.04}, "ground_state": {"method": "r²SCAN", "program": "dft", "energy_above_hull_meV_per_atom": 0, "magnetic_order": "antiferromagnetic"}, "notes_on_the_results": {"notes": ["Electrons: 9.63 mₑ along a, 62 along b and 270 normal to the ab plane, with a harmonic mean of 24.3. Their density-of-states mass, with all bands and valleys, is 11.7 mₑ. At the edge's own wavevector, the next band of its spin lies 0.09 eV higher. Among the states within 0.1 eV of the edge, that vertical distance falls to about 0.03 eV.", "Holes: 0.46 mₑ along b, 7.77 at 2° from a and 80 at 2° from the normal to the ab plane, with a harmonic mean of 1.30. Their density-of-states mass, with all bands and valleys, is 3.59 mₑ. At the edge's own wavevector, the next band of its spin lies 0.17 eV lower. Among the states within 0.1 eV of the edge, that vertical distance falls to about 0.04 eV.", "The gap of these bands, 0.26 eV, is well under HSE06's, 2.02, so their edges may be other states than the real ones, or have other shapes.", "The magnetic cell is twice as large as the crystal's primitive cell. That folds the bands, so the next band can be the same one, brought from another wavevector.", "The remaining notes are on the crystal's structure and ground state.", "Learned potentials relaxed some other structures of this formula and put them higher, and DFT didn't calculate them, so one may still be lower."]}, "run_times": {"this_property": ["r²SCAN single point with band energies, 9 runs (28 atoms, 63 k-points, spin-polarised): from 2.4 min (bands at 1 k-point) to 11 min (bands at 269 k-points) on 16 vCPUs (AMD EPYC), summing to 66 min.", "BoltzTraP2, band interpolation and Boltzmann transport (28 atoms, 20 bands, 734 irreducible k-points): 33 s on 4 vCPUs (AMD EPYC).", "Together these used 18 vCPU-hours."]}}